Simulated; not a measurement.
{"formula": "MgInAlSe4", "space_group": "I-4", "property": "piezoelectric response", "method": {"name": "r²SCAN+rVV10, from the Berry phases and stresses of strained cells, the Born charges and the vibrations at Γ, at 0 K, with the response to a field in r²SCAN", "program": "dft", "known_error": "In our tests of r²SCAN on three crystals like wurtzite, d₃₃ was 2 to 20% from the measured one, and a soft crystal's coefficients, or those whose electrons' and atoms' parts largely cancel, can be much further off."}, "notes": ["The coefficients are the independent ones of one domain, in Voigt's notation, with x along a and y in the plane of a and b. e is for a held strain, and d for a free crystal. Both change sign in the inverted crystal.", "The remaining notes are on the crystal's structure and ground state.", "The gap in r²SCAN+rVV10 is typically 20 to 30% too narrow, by our tests."], "structure": {"cell": {"a": 5.88, "c": 10.892}, "sites": [["Mg", "2a", 0, 0, 0], ["In", "2b", 0, 0, 0.5], ["Al", "2c", 0, 0.5, 0.25], ["Se", "8g", 0.2483, 0.2485, 0.1409]], "relaxed_in": "r²SCAN+rVV10", "starting_structure": "a calculated one from the Alexandria database"}, "values": {"largest_longitudinal_e_C_per_m2": 0.26, "largest_longitudinal_d_pC_per_N": 5.1, "largest_shear_d_pC_per_N": 10.7, "size_of_hydrostatic_d_pC_per_N": 0.0, "largest_longitudinal_g_mV_m_per_N": 67.8, "largest_thickness_coupling_k2_percent": 1.3, "largest_shear_thickness_coupling_k2_percent": 2.8, "largest_clamped_film_e31f_C_per_m2": 0.23, "largest_harvesting_figure_GPa": 0.74, "e_C_per_m2": {"e14": 0.22, "e15": 0.01, "e31": 0.02, "e36": 0.23}, "d_pC_per_N": {"d14": 7.8, "d15": 0.4, "d31": 0.6, "d36": 10.6}, "elastic_constants_GPa": {"C11": 50.1, "C12": 23.2, "C13": 32.2, "C33": 49.6, "C44": 28.2, "C66": 21.9, "C16": 0.5}}, "ground_state": {"method": "r²SCAN+rVV10", "program": "dft", "energy_above_hull_meV_per_atom": 4, "magnetic_order": "none"}, "notes_on_the_results": {"notes": ["The longitudinal e is largest in size along (x, y, z) = (0.60, 0.56, 0.58), at +0.26 C/m². Of that, −0.52 comes from the electrons with the atoms held, and +0.78 from the atoms' shifts.", "A plate's most nearly longitudinal thickness vibration has a coupling k² of up to 1.3%, with the plate's normal along (x, y, z) = (0.61, 0.57, 0.54). Along it, the static permittivity with the cell held is 8.2, and the stiffness against stretching is 70 GPa. A shear thickness vibration's k² is up to 2.8%, with the normal along (x, y, z) = (0.03, 0.73, 0.68). Its motion is along (x, y, z) = (1.00, −0.04, 0.00), with an e of 0.23 C/m² in size and a stiffness at zero field of 24.8 GPa. The static permittivity along that normal is 8.2.", "In a film that its substrate holds in the plane, the transverse coefficient e₃₁,f, which is the charge on its faces for a stretch in the plane, is up to 0.23 C/m² in size, with the film's normal along c. With that normal, e₃₁,f is −0.23 C/m² for a stretch along (x, y, z) = (−0.67, 0.74, 0.00), against +0.23 for one across that. Of the −0.23, +0.48 comes from the electrons with the atoms held, and −0.71 from the atoms' shifts. The harvesting figure e₃₁,f²/ε is up to 0.74 GPa, with the normal along c, where the film's relative permittivity is 8.3.", "In size, the largest longitudinal d is 5.1 pC/N, along (x, y, z) = (0.60, 0.55, 0.58). The largest voltage coefficient g of a plate with electrodes on its faces, which is d over the free crystal's permittivity, both along its normal, is 67.8 mV m/N, along (x, y, z) = (0.60, 0.56, 0.57). The largest shear coefficient of any cut is 10.7 pC/N in size, with the field along c, and the shear in the plane normal to the field. The crystal isn't polar, so an equal pressure on all sides gives no polarisation."]}, "run_times": {"this_property": ["r²SCAN+rVV10 finite-difference Γ-point phonons with their ground state (7 atoms, 75 k-points): 29 s on 16 vCPUs (AMD EPYC).", "r²SCAN DFPT permittivity and Born charges with their ground state (7 atoms, 75 k-points, further k-points of its own for the field's response): 21 s on 16 vCPUs (AMD EPYC).", "r²SCAN+rVV10 single point with Berry-phase polarisation, 5 runs (7 atoms, 5×5×5 k-mesh): 13 to 19 s each on 4 vCPUs, summing to 79 s.", "Together these used 19 vCPU-minutes."]}}